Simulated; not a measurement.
{"formula": "CsMo3Br3Cl4", "space_group": "P-31c", "property": "spontaneous polarisation and its reversal", "method": {"name": "the symmetry of the structure as r²SCAN+U+rVV10 (U = 2.7 eV on Mo) relaxed it, within 0.03 Å", "program": "dft", "known_error": "A shallow polar well can be lost in this method, as that of SbSI, a real ferroelectric, was in our tests."}, "notes": ["The remaining notes are on the crystal's structure and ground state.", "A U works against bonds between atoms of Mo or W, and favours moments in their place. There are such bonds in this crystal, whose energy above the hull may therefore be much too high, unless the competing phases have them too.", "In our tests on five chlorides and bromides, the gap in r²SCAN with a U was up to 1.5 eV too narrow."], "caution": "The crystal's structure or ground state is in some doubt; see the notes after the results.", "values": {"spontaneous_polarisation_μC_per_cm2": 0}, "structure": {"cell": {"a": 10.009, "c": 14.715}, "sites": [["Cs", "2b", 0, 0, 0], ["Cs", "2c", "1/3", "2/3", 0.25], ["Mo", "12i", 0.1825, 0.5172, 0.678], ["Br", "12i", 0.043, 0.3525, 0.0838], ["Cl", "4f", "1/3", "2/3", 0.5438], ["Cl", "12i", 0.0472, 0.3759, 0.8205]], "relaxed_in": "r²SCAN+U+rVV10 (U = 2.7 eV on Mo)", "starting_structure": "a calculated one from the Materials Project"}, "ground_state": {"method": "r²SCAN+U+rVV10", "program": "dft", "energy_above_hull_meV_per_atom": 269, "magnetic_order": "none"}, "notes_on_the_results": {"notes": ["The polar starting structure relaxes into one that isn't polar, and so has nothing to reverse.", "The remaining notes are on the crystal's structure and ground state.", "The crystal's relaxation began in space group P31c with 44 atoms in the primitive cell, and ended within 0.03 Å of the higher symmetry of space group P-31c.", "The lowest calculated mixture of competing phases rests on the fitted energy of Mo, with which that metal's compounds are usually off by 0.1 eV for each of its atoms, and seldom by over 0.3. Alloys and other metal-rich compounds of Mo are left out in r²SCAN+U+rVV10, and one of them might lower the mixture."]}}